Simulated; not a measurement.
{"formula": "(H3O)ClO4", "space_group": "P2_1/c", "property": "effective masses", "method": {"name": "r²SCAN+rVV10 without spin–orbit coupling or phonons, as the bare bands' conductivity masses, averaged over each edge's carriers at 300 K", "program": "The DFT code and BoltzTraP2 26.3.1"}, "notes": ["A carrier's mass is the harmonic mean over directions.", "The distance to the next band is the least at one k-point, among the states within 0.1 eV of the edge.", "Coordinates of k are in the reciprocal axes of the conventional cell.", "The remaining notes are on the crystal's structure and ground state.", "In a crystal of molecules, the gap in r²SCAN+rVV10 was typically 35 to 45% narrower than by G₀W₀ in our tests."], "caution": "Some of these results are doubtful; see the notes after them.", "values": {"electron_mass_mₑ": 0.61, "electron_masses_by_direction_mₑ": {"at 3° from a": 0.53, "along b": 0.63, "at 3° from the normal to the ab plane": 0.68}, "electron_density_of_states_mass_mₑ": 0.6, "effective_density_of_conduction_states_at_300_K_per_cm3": 1.2e+19, "conduction_bottom_at": "Γ", "distance_to_the_next_conduction_band_eV": 0.98, "hole_mass_mₑ": 13, "hole_masses_by_direction_mₑ": {"at 10° from a": 7.8, "at 10° from the normal to the ab plane": 12, "along b": 50}, "hole_density_of_states_mass_mₑ": 19, "effective_density_of_valence_states_at_300_K_per_cm3": 2e+21, "valence_top_at": "near k = (0.09, 0, 0.16)", "distance_to_the_next_valence_band_eV": 0.0}, "structure": {"cell": {"a": 5.27, "b": 9.154, "c": 8.422, "beta": 120.2}, "sites": [["H", "4e", 0.0632, 0.1024, 0.1752], ["H", "4e", 0.1048, 0.2253, 0.7374], ["H", "4e", 0.1697, 0.677, 0.2764], ["Cl", "4e", 0.4403, 0.0307, 0.7177], ["O", "4e", 0.0416, 0.695, 0.331], ["O", "4e", 0.243, 0.5515, 0.6898], ["O", "4e", 0.301, 0.0993, 0.5415], ["O", "4e", 0.3287, 0.0928, 0.8305], ["O", "4e", 0.3841, 0.6261, 0.2014]], "relaxed_in": "r²SCAN+rVV10", "starting_structure": "a calculated one from the Materials Project"}, "ground_state": {"method": "r²SCAN+rVV10", "program": "dft", "energy_above_hull_meV_per_atom": 63, "magnetic_order": "none"}, "notes_on_the_results": {"notes": ["The valence band comes within 0.02 eV of its top at Γ too.", "The remaining notes are on the crystal's structure and ground state.", "Learned potentials relaxed some other structures of this formula and put them higher, and DFT didn't calculate them, so one may still be lower."], "on_the_method": {"known_error": "We have no test on crystals of molecules or on bands as narrow as its holes', whose masses depend strongly on the functional, and whose real carriers often hop as small polarons."}}, "run_times": {"this_property": ["r²SCAN+rVV10 single point with band energies, 6 runs (36 atoms, 36 k-points): from 7 s (bands at 52 k-points) to 58 s (bands at 320 k-points) on 16 vCPUs, summing to 2.5 min.", "BoltzTraP2, band interpolation and Boltzmann transport (36 atoms, 13 bands, 459 irreducible k-points): 6 s on 4 vCPUs (AMD EPYC).", "Together these used 40 vCPU-minutes."]}}